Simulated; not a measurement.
{"formula": "LuTe3", "space_group": "Cmcm", "property": "one free layer's structure and bands, and the energy to peel it off the crystal", "method": {"name": "r²SCAN+rVV10", "program": "dft", "known_error": "In our tests its exfoliation energies lay within the wide scatter of measurements for three crystals and 35% under the one measurement for a fourth, and of gapless layers only graphene has been compared, whose work function it put 0.3 eV too low."}, "notes": ["The layer's values leave out spin–orbit coupling.", "The shortest contact between the crystal's layers is Te–Te.", "The layer was relaxed with about 14 Å of vacuum between its images, keeping its symmetry, and wasn't tested for distortions or unstable vibrations. Its cell is converged to about 0.3% by its stress, with any steps made between relaxations in fixed cells.", "The space group and the ground state are the bulk crystal's, as are the sizes of the errors in the later notes, though their warnings about the method hold for the layer too."], "structure": {"free_layer": {"layer_group_in_its_standard_setting": "pmmn", "cell": {"a": 4.216, "b": 4.356, "gamma": 90.0}, "columns": ["element", "x", "y", "height_Å"], "atoms": [["Lu", 0.75, 0.75, -2.006], ["Lu", 0.25, 0.25, 2.006], ["Te", 0.75, 0.25, -4.468], ["Te", 0.25, 0.75, -4.467], ["Te", 0.25, 0.25, -1.109], ["Te", 0.75, 0.75, 1.109], ["Te", 0.75, 0.25, 4.467], ["Te", 0.25, 0.75, 4.468]], "relaxed_in": "r²SCAN+rVV10"}, "bulk_crystal": {"cell": {"a": 4.223, "b": 25.357, "c": 4.346}, "sites": [["Lu", "4c", 0, 0.1709, 0.25], ["Te", "4c", 0, 0.2937, 0.25], ["Te", "4c", 0, 0.5737, 0.25], ["Te", "4c", 0, 0.9262, 0.25]], "relaxed_in": "r²SCAN+rVV10", "starting_structure": "a calculated one from the Materials Project"}}, "values": {"exfoliation_energy_meV_per_Å2": 24.1, "exfoliation_energy_meV_per_atom": 55, "layer_band_gap_eV": 0.0, "layer_states_at_fermi_level_per_eV_per_atom": 0.19, "layer_work_function_eV": 4.89, "layer_magnetic_order": "none", "layer_thickness_between_outermost_nuclei_Å": 8.94, "layer_strain_when_freed_percent": {"least": -0.2, "greatest": 0.2}, "layer_spacing_in_the_crystal_Å": 12.68, "shortest_contact_between_layers_Å": 4.29}, "ground_state": {"method": "r²SCAN+rVV10", "program": "dft", "energy_above_hull_meV_per_atom": 30, "magnetic_order": "none"}, "run_times": {"this_property": ["r²SCAN+rVV10 single point, 7 runs (8 atoms): from 20 s (169 k-points, spin-polarised, cell with vacuum) to 40 s (1,014 k-points) on 16 vCPUs (AMD EPYC), summing to 3.4 min.", "r²SCAN+rVV10 single point, 2 runs (8 atoms, 169 k-points, cell with vacuum): 30 to 31 s each on 4 vCPUs (AMD EPYC).", "r²SCAN+rVV10 relaxation in a fixed cell, 4 runs (8 atoms, 169 k-points, cell with vacuum): from 11 s (2 steps) to 22 s (3 steps) on 16 vCPUs (AMD EPYC), summing to 66 s.", "r²SCAN+rVV10 single point with band energies (8 atoms, 169 k-points, bands at 129 k-points, cell with vacuum): 34 s on 16 vCPUs (AMD EPYC).", "Together these used 85 vCPU-minutes."]}}